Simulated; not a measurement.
{"formula": "C15H14O5S", "space_group": "P-1", "property": "orbital make-up of the electronic states", "method": {"name": "r²SCAN+rVV10, with Löwdin's projections of the states", "program": "our DFT code", "known_error": "In our tests on 61 crystals, our DFT code and VASP agreed within 0.05 eV on a centre and 1 point on a share nine times in ten, but another choice of orbitals often changes a share by 10 to 60% of itself, and typically moves a centre by 0.1 eV, or by 0.3 for an early metal's d and 0.7 for a metal's p."}, "notes": ["Our DFT code projects the states on free atoms' orbitals, made orthogonal by Löwdin's method, and our own script averages over energy, so counts and shares are approximate.", "A shell's centre is the mean energy of the middle 80% of its filled states, over all its element's atoms, and its marks are the means around their 10% and 90% points. Its count includes its share of the bonds, so a formally empty shell has one too.", "Energies are from the valence-band top, and states are counted down to −12 eV. A shell may have gaps between its marks, so its centre is a mean and needn't be a level. Weight in a distant band can pull a mark far out, and the centre too.", "The shares of the highest filled and the lowest empty state are means over any states that are degenerate with them. Those within 0.3 eV can differ, since a flatter band nearby can outweigh that state.", "The rest of the states lies in shells that aren't named, such as most elements' outer s, or in no orbital, as between the atoms.", "The remaining notes are on the crystal's structure and ground state.", "In a crystal of molecules, the gap in r²SCAN+rVV10 was typically 35 to 45% narrower than by G₀W₀ in our tests."], "caution": "Some of these results are doubtful; see the notes after them.", "structure": {"cell": {"a": 7.682, "b": 8.653, "c": 11.069, "alpha": 98.67, "beta": 103.93, "gamma": 105.7}, "sites": [["C", "2i", 0.0188, 0.2969, 0.0953], ["C", "2i", 0.0407, 0.5838, 0.7123], ["C", "2i", 0.0658, 0.3428, 0.2286], ["C", "2i", 0.1403, 0.675, 0.9784], ["C", "2i", 0.1384, 0.2209, 0.0339], ["C", "2i", 0.1733, 0.0146, 0.3798], ["C", "2i", 0.1979, 0.5569, 0.7884], ["C", "2i", 0.2552, 0.9174, 0.461], ["C", "2i", 0.2502, 0.603, 0.9214], ["C", "2i", 0.2961, 0.7804, 0.4067], ["C", "2i", 0.2934, 0.9673, 0.5934], ["C", "2i", 0.3727, 0.6909, 0.4857], ["C", "2i", 0.3724, 0.879, 0.6739], ["C", "2i", 0.3483, 0.0391, 0.8577], ["C", "2i", 0.4082, 0.739, 0.6167], ["H", "2i", 0.0027, 0.5484, 0.6091], ["H", "2i", 0.0677, 0.1679, 0.9324], ["H", "2i", 0.1448, 0.1206, 0.4317], ["H", "2i", 0.178, 0.7109, 0.0819], ["H", "2i", 0.1877, 0.3201, 0.2861], ["H", "2i", 0.1721, 0.1261, 0.0811], ["H", "2i", 0.2669, 0.7451, 0.3041], ["H", "2i", 0.2732, 0.3146, 0.0452], ["H", "2i", 0.1949, 0.0044, 0.8171], ["H", "2i", 0.2639, 0.0768, 0.6322], ["H", "2i", 0.3739, 0.5828, 0.9789], ["H", "2i", 0.404, 0.5823, 0.4474], ["H", "2i", 0.3831, 0.0424, 0.9593], ["H", "2i", 0.4171, 0.1597, 0.8428], ["O", "2i", 0.1372, 0.9846, 0.2637], ["O", "2i", 0.2331, 0.383, 0.5879], ["O", "2i", 0.4169, 0.9161, 0.802], ["O", "2i", 0.4687, 0.4231, 0.7977], ["O", "2i", 0.4866, 0.6497, 0.6961], ["S", "2i", 0.3427, 0.4824, 0.7133]], "relaxed_in": "r²SCAN+rVV10", "starting_structure": "a measured one from the Crystallography Open Database"}, "values": {"filled_shells": {"C 2p": {"electrons_per_atom": 2.8, "centre_eV": -4.83, "lower_mark_eV": -9.2, "upper_mark_eV": -1.1}, "H 1s": {"electrons_per_atom": 0.7, "centre_eV": -5.44, "lower_mark_eV": -9.8, "upper_mark_eV": -2.5}, "O 2p": {"electrons_per_atom": 4.5, "centre_eV": -4.27, "lower_mark_eV": -7.9, "upper_mark_eV": -1.4}, "S 3p": {"electrons_per_atom": 1.4, "centre_eV": -7.5, "lower_mark_eV": -10.3, "upper_mark_eV": -4.1}}, "shares_within_0.3_eV_of_the_valence_band_top_percent": {"C 2p": 67, "O 2p": 29, "H 1s": 3, "the rest": 1}, "shares_within_0.3_eV_of_the_conduction_band_bottom_percent": {"C 2p": 73, "O 2p": 21, "S 3p": 1, "the rest": 4}, "shares_of_the_highest_filled_state_percent": {"C 2p": 69, "O 2p": 27, "H 1s": 3, "the rest": 1}, "shares_of_the_lowest_empty_state_percent": {"C 2p": 72, "O 2p": 23, "S 3p": 1, "the rest": 4}}, "ground_state": {"method": "r²SCAN+rVV10", "program": "our DFT code", "energy_above_hull_meV_per_atom": 246, "magnetic_order": "none"}, "notes_on_the_results": {"notes": ["What a shell has below the lowest energy that is counted, as in the 2s bands of N, O and F, is left out, so its count can be short. That limit may run through a band here, so the marks and centres of S 3p may depend on it.", "The remaining notes are on the crystal's structure and ground state.", "The crystal's relaxation moved far from the starting structure.", "Its volume ends 7% smaller than in the measured structure from which it began. The calculation leaves out thermal and zero-point expansion."]}, "run_times": {"this_property": ["Our DFT code, r²SCAN+rVV10 single point with density of states (70 atoms, 36 k-points, 336-point k-mesh for the density of states): 6.1 min on 16 vCPUs (Intel Xeon)."]}}